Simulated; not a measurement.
{"formula": "ZnH4C4O4", "space_group": "C2/c", "property": "electric field gradients and quadrupole couplings", "method": {"name": "r²SCAN", "program": "dft", "known_error": "In our tests on 74 crystals, 83 quadrupole couplings of various elements lay typically 10% from the measured ones, and within 25% four times in five, though small ones can be far off."}, "notes": ["The gradients are for atoms at rest. Vzz is the tensor's principal value of largest size. A coupling is the size of eQVzz/h, for the isotope's tabulated quadrupole moment Q (Stone, IAEA, INDC(NDS)-0833, 2021). A site's number counts its element's sites in the structure's order.", "Our tests had no ²H. Where water or a CH₃, NH₃ or NH₄ group turns, a measured coupling is an average, and can be far smaller.", "The remaining notes are on the crystal's structure and ground state.", "The gap in r²SCAN is typically 20 to 30% too narrow, by our tests."], "caution": "Some of these results are doubtful; see the notes after them.", "structure": {"cell": {"a": 7.09, "b": 6.622, "c": 11.725, "beta": 102.52}, "sites": [["Zn", "4e", 0, 0.0177, 0.25], ["H", "8f", 0.1194, 0.3564, 0.5914], ["H", "8f", 0.2145, 0.4969, 0.4932], ["C", "8f", 0.0985, 0.4966, 0.5412], ["C", "8f", 0.1338, 0.3322, 0.1278], ["O", "8f", 0.0071, 0.1955, 0.1185], ["O", "8f", 0.2133, 0.1728, 0.7929]], "relaxed_in": "r²SCAN", "starting_structure": "a measured one from the Crystallography Open Database"}, "values": {"sites": {"Zn": {"Vzz_1e21_V_per_m2": 1.38, "asymmetry": 0.75, "Vzz_axis": "at 52° to its shortest bond (to O)", "isotope": "67Zn", "quadrupole_coupling_size_MHz": 4.08, "highest_NQR_line_MHz": 1.13}, "H1": {"Vzz_1e21_V_per_m2": 2.72, "asymmetry": 0.06, "isotope": "2H", "quadrupole_coupling_size_MHz": 0.188, "highest_NQR_line_MHz": 0.143}, "H2": {"Vzz_1e21_V_per_m2": 2.73, "asymmetry": 0.05, "isotope": "2H", "quadrupole_coupling_size_MHz": 0.189, "highest_NQR_line_MHz": 0.144}, "C1": {"Vzz_1e21_V_per_m2": 0.97, "asymmetry": 0.4}, "C2": {"Vzz_1e21_V_per_m2": 4.18, "asymmetry": 0.53}, "O1": {"Vzz_1e21_V_per_m2": -11.5, "asymmetry": 0.81, "isotope": "17O", "quadrupole_coupling_size_MHz": 7.1, "highest_NQR_line_MHz": 1.94}, "O2": {"Vzz_1e21_V_per_m2": 11.1, "asymmetry": 0.96, "isotope": "17O", "quadrupole_coupling_size_MHz": 6.84, "highest_NQR_line_MHz": 1.82}}}, "ground_state": {"method": "r²SCAN", "program": "dft", "energy_above_hull_meV_per_atom": 104, "magnetic_order": "none"}, "notes_on_the_results": {"notes": ["Where the asymmetry is near 1, Vzz's sign and axis say little."]}, "run_times": {"this_property": ["r²SCAN single point with electric field gradients (26 atoms, 147 k-points): 7 s on 16 vCPUs (AMD EPYC)."]}}